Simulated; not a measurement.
{"formula": "Ir3Ga2B", "space_group": "Pmm2", "property": "optical response and colour of a metal", "method": {"name": "r²SCAN", "program": "dft", "known_error": "In our tests on 21 metals, its reflectance near 633 nm missed the measured one by 4 percentage points in the median, but by 19 to 28 in copper, TiN and AuAl₂, and in an earlier test by 38 in VN."}, "notes": ["The spectrum is that of independent particles, without local fields or spin–orbit coupling. The free electrons' damping isn't calculated, but taken as 0.1 eV. The transitions between bands are smeared by 0.1 eV, and their lifetimes, which would smooth peaks and dips, are left out.", "A reflectance is a flat surface's at normal incidence, and the colour is that of its mirror reflection in daylight. They and ε are means over polarisations. The film is free-standing and has that mean ε, and the sunlight is AM1.5G. The sphere is far smaller than the wavelength, and a value for a range is a mean over photon energy.", "The lowest plasmon is taken as the first energy at which ε₁ rises through zero with an ε₂ under 2, or under 5 if that zero is sharp. The strongest peak of energy loss can lie far higher. Over 8 eV ε₁ often grazes zero, so the plasmon can be many eV wide, and another zero could have counted. Its energy hasn't been tested against measurement."], "values": {"unscreened_plasma_energy_of_free_electrons_eV": 5.35, "least_unscreened_plasma_energy_over_polarisations_eV": 4.64, "polarisation_of_plasmon_and_onset": "along b", "lowest_plasmon_eV": 23.38, "interband_onset_eV": null, "reflectance_percent": {"450 nm": 45, "550 nm": 46, "633 nm": 46, "650 nm": 46}, "permittivity_at_633_nm": {"ε1": 1.5, "ε2": 16}, "interband_ε2": {"0.5 eV": 35, "0.75 eV": 24, "1 eV": 25, "1.25 eV": 18, "1.5 eV": 16, "2 eV": 15, "3 eV": 12, "5 eV": 9.4}, "colour_CIELAB": {"L*": 73, "a*": 0, "b*": 1, "C*": 1}, "sunlight_absorbed_by_an_opaque_piece_percent": 46, "daylight_through_a_10_nm_film_percent": 30, "width_of_hyperbolic_range_eV": 0.0, "absorption_of_a_small_sphere_in_water_um2_per_um3": {"400 to 700 nm": 13, "700 to 1350 nm": 8.2}, "mean_interband_ε2_from_800_to_2500_nm": 22}, "structure": {"cell": {"a": 2.831, "b": 2.914, "c": 9.604}, "sites": [["Ir", "1a", 0, 0, 0], ["Ir", "1a", 0, 0, 0.3372], ["Ir", "1b", 0, 0.5, 0.6012], ["Ga", "1d", 0.5, 0.5, 0.1721], ["Ga", "1d", 0.5, 0.5, 0.8278], ["B", "1c", 0.5, 0, 0.5096]], "relaxed_in": "r²SCAN", "starting_structure": "a guess, made by putting other elements into another crystal's structure, and relaxing or resizing it with learned potentials"}, "ground_state": {"method": "r²SCAN", "program": "dft", "energy_above_hull_meV_per_atom": 18, "magnetic_order": "none"}, "notes_on_the_results": {"notes": ["The free electrons' plasma energy is 5.35 eV (5.6 along a, 5.8 along b and 4.6 along c). The plasmon is given for light polarised along b, where the crystal conducts best. That polarisation's ε₁ first rises through zero at 1.44 eV, but with an ε₂ of 15 that is too damped to count as a plasmon. The lowest zero that is sharp, or has little loss, is the plasmon at 23.38 eV.", "For light polarised along b, the ε₂ of the transitions between bands is already over 1 at 0.3 eV, the lowest energy that is looked at, so no onset is given. A clear window, in which it stays under 1 just above the plasmon, is looked for only where the plasmon lies under 5 eV.", "At 633 nm, by axis, ε is 7.4 + 5.7i along a, 1.5 + 16i along b and −4.5 + 26i along c. Depending on the polarisation, it reflects 28% along a, 48% along b and 61% along c, a contrast of 33 points.", "Between 0.5 and 5 eV, a small sphere of it in water absorbs with its most prominent peak at 1.33 eV, where its cross-section for each volume is 12 μm² per μm³ and ε is −2.3 + 6.4i for the polarisation that absorbs most. By 5 eV that cross-section has risen further, to 41. The sphere's plasmon needs ε₁ near −3.5 and a small ε₂.", "From 1.73 eV to 3.31 eV, ε₁ is negative for one polarisation and positive for another, and that is the widest of several such stretches. But to count as hyperbolic it has to be larger in size than ε₂ in both, and no such range is 0.05 eV wide. Within that stretch it comes nearest at 2.28 eV, where ε is 11 + 7.8i along a, 2.7 + 14i along b and −4.8 + 21i along c."]}, "run_times": {"this_property": ["r²SCAN single point with independent-particle optics (6 atoms, 726 k-points, 363-point k-mesh for the optics, 82 bands, k·p interpolation between the k-points): 42 s on 4 vCPUs (AMD EPYC)."]}}